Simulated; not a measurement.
{"formula": "Na3Sr2PaTe6", "space_group": "C2/m", "property": "orbital make-up of the electronic states", "method": {"name": "r²SCAN+rVV10, with Löwdin's projections of the states", "program": "our DFT code", "known_error": "In our tests on 61 crystals, our DFT code and VASP agreed within 0.05 eV on a centre and 1 point on a share nine times in ten, but another choice of orbitals often changes a share by 10 to 60% of itself, and typically moves a centre by 0.1 eV, or by 0.3 for an early metal's d and 0.7 for a metal's p."}, "notes": ["Our DFT code projects the states on free atoms' orbitals, made orthogonal by Löwdin's method, and our own script averages over energy, so counts and shares are approximate.", "A shell's centre is the mean energy of the middle 80% of its filled states, over all its element's atoms, and its marks are the means around their 10% and 90% points. Its count includes its share of the bonds, so a formally empty shell has one too.", "Energies are from the valence-band top, and states are counted down to −12 eV, or −17 for Pa 6d, Te 5s and Te 5p. A shell may have gaps between its marks, so its centre is a mean and needn't be a level. Weight in a distant band can pull a mark far out, and the centre too.", "In reality the 5f states of Pa are much changed by spin–orbit coupling and by correlation, which are left out, so their figures are only a rough guide.", "The shares of the highest filled and the lowest empty state are means over any states that are degenerate with them. Those within 0.3 eV can differ, since a flatter band nearby can outweigh that state.", "The rest of the states lies in shells that aren't named, such as most elements' outer s, or in no orbital, as between the atoms. Most metals' empty p shells aren't projected on, so their neighbours' counts and shares take in part of that weight.", "The empty d shell of Sr is projected on for the shares, and not for the counts.", "The d shells of Sr and Pa are wide enough to take in part of the neighbours' states, so their weight in the filled states can be too high.", "These states are calculated without spin–orbit coupling, which would split Te 5p.", "The remaining notes are on the crystal's structure and ground state.", "Few compounds of Pa have been made, so a missing competing phase is likelier than usual.", "The gap in r²SCAN+rVV10 is typically 20 to 30% too narrow, by our tests.", "With spin–orbit coupling a gap in r²SCAN+rVV10 is usually too narrow, so it needn't be nearer the real one than the gap without."], "values": {"filled_shells": {"Pa 6d": {"electrons_per_atom": 2.8, "centre_eV": null, "lower_mark_eV": null, "upper_mark_eV": -1.1}, "Pa 5f": {"electrons_per_atom": 1.7, "centre_eV": -0.62, "lower_mark_eV": -1.5, "upper_mark_eV": -0.2}, "Te 5s": {"electrons_per_atom": 1.8, "centre_eV": -9.65, "lower_mark_eV": -10.0, "upper_mark_eV": -9.2}, "Te 5p": {"electrons_per_atom": 4.9, "centre_eV": -1.2, "lower_mark_eV": -2.4, "upper_mark_eV": -0.3}}, "shares_within_0.3_eV_of_the_valence_band_top_percent": {"Te 5p": 84, "Pa 5f": 10, "Sr 4d": 4, "Pa 6d": 1, "the rest": 1}, "shares_within_0.3_eV_of_the_conduction_band_bottom_percent": {"Pa 5f": 93, "Te 5p": 4, "Sr 4d": 1, "the rest": 1}, "shares_of_the_highest_filled_state_percent": {"Te 5p": 85, "Pa 5f": 11, "Pa 6d": 1, "Sr 4d": 1, "the rest": 1}, "shares_of_the_lowest_empty_state_percent": {"Pa 5f": 98, "Sr 4d": 2}}, "structure": {"cell": {"a": 7.967, "b": 13.794, "c": 7.816, "beta": 110.04}, "sites": [["Na", "2a", 0, 0, 0], ["Na", "4g", 0, 0.328, 0], ["Sr", "4h", 0, 0.1664, 0.5], ["Pa", "2d", 0, 0.5, 0.5], ["Te", "4i", 0.2745, 0, 0.7406], ["Te", "8j", 0.2355, 0.3457, 0.7441]], "relaxed_in": "r²SCAN+rVV10", "starting_structure": "a calculated one from the Alexandria database"}, "ground_state": {"method": "r²SCAN+rVV10", "program": "our DFT code", "energy_above_hull_meV_per_atom": 1, "magnetic_order": "none"}, "notes_on_the_results": {"notes": ["Part of Pa 6d lies far down, among the s bands, which pull its lower mark down to −9.7 eV, and can pull its centre too, which comes out at −2.78 eV, so neither is given as a value."]}, "run_times": {"this_property": ["Our DFT code, r²SCAN+rVV10 single point with density of states, 2 runs (12 atoms, 4×4×4 k-mesh, 648-point k-mesh for the density of states): 31 to 74 s each on 16 vCPUs.", "Of these, the runs added for the analysis of the shells (methods run: r²SCAN+rVV10) used 8.3 vCPU-minutes.", "Of these, the runs added for the analysis of the band edges (methods run: r²SCAN+rVV10) used 20 vCPU-minutes.", "A calculation may also rest on runs that weren't added for it."]}}